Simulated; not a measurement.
{"formula": "BaSrSn2", "space_group": "Cmcm", "property": "relaxed structure and formation energy", "method": {"name": "r²SCAN", "program": "dft", "known_error": "On alloys and other crystals with few anions or none in our tests, it missed measured formation enthalpies by 0.05 eV per atom and volumes by 1.5% on average. Its competing phases and elements may have used any of our builds. Put on one zero, their energies agreed within 0.13 meV per atom in nine of ten, but about one magnetic run in fifty ended in another state."}, "notes": ["A learned potential took the relaxation's first steps, and DFT finished it. No distortion of lower symmetry was looked for, except any that an order of spins or orbitals brings, so the crystal may be unstable against one.", "The values with spin–orbit coupling rest on a further run, with no atom moved. All the others leave it out.", "The hull is built from a list of measured and predicted phases of these elements, in the same method. Most of those were relaxed by a learned potential and then loosely by DFT, which in a few left the potential's cell as it was.", "The states at the Fermi level are averaged over about 0.1 eV.", "The formation energy is relative to bcc Ba, fcc Sr (ferromagnetic in r²SCAN, unlike the real metal; the moments lower that metal by about 8 meV per Sr atom) and grey Sn.", "r²SCAN puts grey tin, the reference for Sn, about 0.1 eV per atom too far below white tin, the metal (against the real difference in Mehl et al., arXiv:2010.07168). So a metal's formation energy can be about 0.1 eV too high for each Sn atom, as our fit to measured intermetallics also finds, with a wide scatter. That changes its energy above the hull only where elemental Sn is a competing phase."], "structure": {"cell": {"a": 5.321, "b": 14.676, "c": 7.586}, "sites": [["Ba", "4c", 0, 0.0493, 0.25], ["Sr", "4c", 0, 0.7786, 0.25], ["Sn", "8f", 0, 0.4005, 0.0562]], "relaxed_in": "r²SCAN", "before_relaxation": {"source": "a calculated one from the Alexandria database", "space_group": "Cmcm", "cell": {"a": 5.315, "b": 14.757, "c": 7.617}, "sites": [["Ba", "4c", 0, 0.0507, 0.25], ["Sr", "4c", 0, 0.7786, 0.25], ["Sn", "8f", 0, 0.4, 0.0556]]}}, "values": {"formation_energy_eV_per_atom": -0.798, "energy_above_hull_meV_per_atom": 23, "cohesive_energy_eV_per_atom": 3.39, "band_gap_eV": 0.0, "states_at_fermi_level_per_eV_per_atom": 0.33, "unenhanced_sommerfeld_coefficient_mJ_per_K2_per_mol_of_atoms": 0.79, "density_g_per_cm3": 5.18, "volume_Å3_per_atom": 37.03, "magnetic_order": "none", "formation_energy_with_spin_orbit_eV_per_atom": -0.8, "band_gap_with_spin_orbit_eV": 0.0, "states_at_fermi_level_with_spin_orbit_per_eV_per_atom": 0.34, "dimensions_of_bonding": 3, "is_polar": false, "nearest_neighbours_Å": {"Sn–Sn": 2.94, "Sr–Sn": 3.51, "Ba–Sn": 3.61}, "neighbours": {"Ba": "8 Sn (4 at 3.61 and 4 at 3.74 Å), 3 Sr (1 at 3.97 and 2 at 4.29 Å) and 2 Ba at 4.06 Å", "Sr": "6 Sn (2 at 3.51 and 4 at 3.53 Å) and 3 Ba (1 at 3.97 and 2 at 4.29 Å)", "Sn": "2 Sn at 2.94 and 3.04 Å (106° apart), 3 Sr (1 at 3.51 and 2 at 3.53 Å) and 4 Ba (2 at 3.61 and 2 at 3.74 Å)"}, "lowest_mixture_of_other_formulas": [{"formula": "BaSn", "space_group": "Cmcm", "share_of_atoms": 0.5, "formation_energy_eV_per_atom": -0.846, "structure_is_from": "the Materials Project"}, {"formula": "SrSn", "space_group": "Cmcm", "share_of_atoms": 0.5, "formation_energy_eV_per_atom": -0.795, "structure_is_from": "the Materials Project"}], "energy_above_that_mixture_meV_per_atom": 23}, "notes_on_the_results": {"notes": ["Another structure of this formula, one from OQMD in space group Amm2, lies 14 meV per atom below the crystal. That structure has a formation energy of −0.811 eV per atom and 37.6 Å³ per atom, and is listed with 4 atoms in its primitive cell. On its own mesh of k-points, that structure's gap is zero in r²SCAN.", "No moments survive from a start with parallel spins."]}, "run_times": {"relaxation_and_ground_state": ["The learned potential PET-MAD, first guess at the structure, which DFT may not use (8 atoms): 14 s on 4 vCPUs (AMD EPYC).", "r²SCAN single point, 3 runs (8 atoms): from 12 s (120 k-points, light settings) to 36 s (45 k-points, spin-polarised) on 4 vCPUs (Intel Xeon), summing to 71 s.", "r²SCAN relaxation, 2 runs (8 atoms): 19 s (144 k-points, 7 steps) and 35 s (320 k-points, 6 steps) on 16 vCPUs (Intel Xeon).", "r²SCAN single point with band energies (8 atoms, 160 k-points, bands at 152 k-points): 19 s on 16 vCPUs (Intel Xeon).", "r²SCAN single point with density of states (8 atoms, 72 k-points, 576-point k-mesh for the density of states): 27 s on 16 vCPUs (Intel Xeon).", "r²SCAN+SOC single point with density of states (8 atoms, 72 k-points, 576-point k-mesh for the density of states): 47 s on 16 vCPUs (Intel Xeon).", "Together these used 45 vCPU-minutes."]}}